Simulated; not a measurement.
{"formula": "TaRh2Cu", "space_group": "Fm-3m", "property": "Bader charges", "method": {"name": "r²SCAN, with Bader's analysis of the density", "program": "our DFT code", "known_error": "In our tests on over 100 crystals, our DFT code's and VASP's mean charges of an element differed by 0.01 e in the median, and by about 0.3 e at most, in perchlorates, where our DFT code's match a calculation with all the electrons."}, "notes": ["A Bader charge is not an oxidation state: in a salt it's usually smaller, and in an alloy it also counts how the atoms share the space.", "Our own script averages the atoms' charges, and gives any maximum of the density on a bond between two like atoms of a non-metal or metalloid to those atoms.", "Electrons between the atoms, as in an electride, count as an atom's unless the density has a maximum there.", "The values leave out spin–orbit coupling."], "values": {"mean_charges_e": {"Ta": 1.54, "Rh": -0.79, "Cu": 0.04}, "mean_basin_volumes_Å3": {"Ta": 12.5, "Rh": 16.5, "Cu": 11.2}}, "structure": {"cell": {"a": 6.095}, "sites": [["Ta", "4a", 0, 0, 0], ["Rh", "8c", 0.25, 0.25, 0.25], ["Cu", "4b", 0.5, 0.5, 0.5]], "relaxed_in": "r²SCAN", "starting_structure": "a calculated one from the Open Quantum Materials Database"}, "ground_state": {"method": "r²SCAN", "program": "our DFT code", "energy_above_hull_meV_per_atom": 0, "magnetic_order": "none"}, "notes_on_the_results": {"notes": ["The remaining notes are on the crystal's structure and ground state.", "The crystal's relaxation began in space group Pmmn with 8 atoms in the primitive cell, and ended within 0.03 Å of the higher symmetry of space group Fm-3m."]}, "run_times": {"this_property": ["Our DFT code, r²SCAN single point with Bader charges (4 atoms, 16×16×16 k-mesh): 7 s on 4 vCPUs (AMD EPYC)."]}}